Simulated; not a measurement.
{"formula": "MgAl2O4", "space_group": "Fd-3m", "property": "Bader charges", "method": {"name": "r²SCAN, with Bader's analysis of the density", "program": "our DFT code", "known_error": "In our tests on over 100 crystals, our DFT code's and VASP's mean charges of an element differed by 0.01 e in the median, and by about 0.3 e at most, in perchlorates, where our DFT code's match a calculation with all the electrons."}, "notes": ["A Bader charge is not an oxidation state: in a salt it's usually smaller, and in an alloy it also counts how the atoms share the space.", "Our own script averages the atoms' charges, and gives any maximum of the density on a bond between two like atoms of a non-metal or metalloid to those atoms.", "The remaining notes are on the crystal's structure and ground state.", "The gap in r²SCAN is typically 20 to 30% too narrow, by our tests."], "structure": {"origin_choice": 2, "cell": {"a": 8.084}, "sites": [["Mg", "8a", 0.125, 0.125, 0.125], ["Al", "16d", 0.5, 0.5, 0.5], ["O", "32e", 0.2636, 0.2636, 0.2636]], "relaxed_in": "r²SCAN", "starting_structure": "a measured one from the Crystallography Open Database"}, "values": {"mean_charges_e": {"Mg": 1.74, "Al": 2.59, "O": -1.73}, "mean_basin_volumes_Å3": {"Mg": 5.0, "Al": 3.2, "O": 13.7}}, "ground_state": {"method": "r²SCAN", "program": "our DFT code", "energy_above_hull_meV_per_atom": 0, "magnetic_order": "none"}, "run_times": {"this_property": ["Our DFT code, r²SCAN single point with Bader charges (14 atoms, 7×7×7 k-mesh): 12 s on 4 vCPUs (AMD EPYC)."]}}